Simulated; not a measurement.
{"formula": "MgGeF4", "space_group": "C2", "property": "lattice thermal conductivity", "of": {"temperature_K": 600}, "method": {"name": "the phonons' Boltzmann equation with three-phonon, four-phonon and isotope scattering, and wave-like tunnelling between branches, on forces from r²SCAN+rVV10", "program": "The DFT code, phono3py 4.13 and FourPhonon 1.3, with our own scripts for the force constants", "known_error": "In our tests near 300 K, some in PBEsol, crystals that were too anharmonic for this method or had imaginary modes came out at 0.3 to 4 times the measured value."}, "notes": ["The crystal is taken as perfectly ordered, and any mixing of its elements on one kind of site, as in a solid solution, would usually lower the conductivity, and greatly if their masses differ widely.", "An element's sites are numbered in the order in which the structure lists them.", "Wavevectors q are in the reciprocal axes of the conventional cell.", "The remaining notes are on the crystal's structure and ground state.", "The gap of a halide in r²SCAN+rVV10 is typically 25 to 35% too narrow, by our tests."], "caution": "Some of these results are doubtful; see the notes after them.", "structure": {"cell": {"a": 13.432, "b": 5.554, "c": 4.689, "beta": 110.22}, "sites": [["Mg", "2a", 0, 0, 0], ["Mg", "2b", 0, 0.4521, 0.5], ["Ge", "4c", 0.1938, 0.8059, 0.6624], ["F", "4c", 0.0592, 0.7438, 0.3224], ["F", "4c", 0.063, 0.2302, 0.3086], ["F", "4c", 0.1321, 0.9841, 0.8923], ["F", "4c", 0.1454, 0.5323, 0.8095]], "relaxed_in": "r²SCAN+rVV10", "starting_structure": "a calculated one from the Alexandria database"}, "values": {"conductivity_W_per_m_K": null}, "ground_state": {"method": "r²SCAN+rVV10", "program": "dft", "energy_above_hull_meV_per_atom": 92, "magnetic_order": "none"}, "notes_on_the_results": {"notes": ["The conductivity isn't settled, since at 600 K the calculated widths of its phonons are on average 9.4% of their frequencies, and we trust this perturbation theory only up to 8%. The fitted force constants give no imaginary phonon.", "Much of the heat would pass by tunnelling between modes, which this method overestimates in a crystal of weakly bound layers, chains or molecules. The solution itself came to 1.11 W/(m K), as a mean over directions. That and the figures below may be far off, and count as no values. In our tests, crystals that were too anharmonic mostly came out at 0.4 to 0.9 times their measured conductivities, but CuI at 4 times. The force constants were fitted to the forces in 142 randomly displaced supercells, with Born charges found by perturbation theory with r²SCAN.", "By direction, the solution came to 0.82 W/(m K) along a, 1.27 along b and 1.27 along c, and its principal values are 0.78, 1.27 and 1.27. The lowest lies 5° from the normal to b and c. The lowest isn't settled, since much of it is tunnelling between modes, which this method overestimates across weakly bound layers or chains.", "The heat capacity is 2.89 MJ/(m³ K). In displacements as large as classical thermal motion's, the cubic forces are 28% of the harmonic ones. The strongest bonds set that figure, which says little of a loosely held atom. Over all the modes, most of which carry little heat, the phonons' widths are on average 9.4% of their frequencies. Four-phonon collisions make 26% of the scattering of those that carry the heat.", "Half of the heat is carried by phonons below 41 cm⁻¹, and nine tenths below 233, in a spectrum that reaches 630. Half is carried by free paths of over 5.8 nm, in modes that hold 0.76% of the heat capacity. Half is carried by phonons that are faster than 2.0 km/s, and half by those that live longer than 2.6 ps. These medians follow whichever modes still carry the heat, so more scattering can raise them.", "By frequency, in steps of 50 cm⁻¹ from zero, the shares of the heat are 63, 19, 3, 3, 2, 2, 0, 1 and 2%, with 4% above 450. By branch, counted from the lowest at each wavevector, the first 6 carry 24, 28, 22, 5, 2 and 1%, and the other 30 together 18%.", "These are the 8 modes with the largest shares of the heat on this mesh of 594 wavevectors, each with its number of equivalent wavevectors, its frequency, speed and lifetime, and their joint share: branch 3 at q = (0, 1/9, 0), ×2, 29 cm⁻¹, 4.0 km/s, 6.7 ps, 2.6%; branch 3 at q = (0, 0, 1/11), ×2, 26 cm⁻¹, 3.7 km/s, 7.7 ps, 2.6%; branch 3 at q = (1/3, 0, −1/11), ×2, 31 cm⁻¹, 3.1 km/s, 7.6 ps, 2.2%; branch 3 at q = (0, 1/9, 1/11), ×4, 41 cm⁻¹, 3.9 km/s, 3.4 ps, 2.2%; branch 2 at q = (1/3, 1/9, −1/11), ×4, 27 cm⁻¹, 2.6 km/s, 6.8 ps, 2.1%; branch 2 at q = (0, 1/9, 1/11), ×4, 21 cm⁻¹, 2.2 km/s, 9.8 ps, 2.1%; branch 2 at q = (0, 1/9, 0), ×2, 19 cm⁻¹, 2.7 km/s, 11 ps, 1.9%; branch 2 at q = (1/3, 1/9, 0), ×4, 28 cm⁻¹, 2.5 km/s, 5.6 ps, 1.6%. The modes nearest Γ also stand for the longer waves that the mesh misses, so their shares, and those of the lowest frequencies, depend on the mesh. The four-phonon rates are sampled at random, so the lifetime and share of a mode that is scattered mostly that way can be far off.", "It would be 21% higher without four-phonon scattering, the same with one isotope of each element, and 1% lower by relaxation times, which treat every collision as resisting the flow. Tunnelling between modes gives 47% of it, or 0.52 W/(m K), which is left out of the shares of the heat above. Our own correction for the longest sound waves, which phono3py's mesh samples poorly, gives 8% of the conductivity. In grains of 100 nm, whose walls scatter every phonon, it is 1.05 W/(m K), or 95% as much. That includes 0.52 W/(m K) of tunnelling, which was calculated again with the walls' scattering added to the modes' widths. Of the heat in those grains, tunnelling aside, half is carried below 41 cm⁻¹ and nine tenths below 255, and the lowest three branches carry 71%. Tunnelling isn't calculated again for the mean values without four-phonon scattering and with one isotope of each element, but is held at 0.52 W/(m K).", "By the fitted force constants, the lowest optical mode at Γ is 61 cm⁻¹, with 51% of its kinetic energy on F (34% on F2) and 46% on Ge; and the lowest mode of the waves that double the cell, at the zone-boundary point q = (1, 0, 0), is 26 cm⁻¹, moving the atoms mostly along b, with 53% of its kinetic energy on F (14% on F2 and 13% on F1), 32% on Ge and 16% on Mg. Under 40 cm⁻¹ the fit can be off by tens of cm⁻¹, and can hide a weak instability. A mode can be low because its atoms are heavy, so these shares needn't show which atom is held most loosely.", "At 600 K its phonons are strongly damped. Heat then also shifts their frequencies, which is left out, and can change the value by a third or more.", "A separate calculation of its harmonic spectrum, by frozen waves, found no imaginary mode at its own wavevectors.", "The remaining notes are on the crystal's structure and ground state.", "The crystal's relaxation began in space group P1 with 12 atoms in the primitive cell, and ended within 0.03 Å of the higher symmetry of space group C2."]}, "run_times": {"this_property": ["Drawing of randomly displaced supercells: 2 s on 4 vCPUs (AMD EPYC).", "r²SCAN+rVV10 single point, 28 runs: from 11 s (36 atoms, 6 k-points) to 15 s (36 atoms, 9 k-points) on 4 vCPUs, summing to 6.3 min.", "r²SCAN+rVV10 single point, 118 runs: from 5 s (48 atoms, 6 k-points) to 16 s (60 atoms, 2×2×2 k-mesh) on 16 vCPUs (AMD EPYC), summing to 16 min.", "r²SCAN DFPT permittivity and Born charges with their ground state (12 atoms, 72 k-points, further k-points of its own for the field's response): 13 s on 16 vCPUs (AMD EPYC).", "phono3py and FourPhonon, phonon Boltzmann transport with three-phonon scattering and randomly sampled four-phonon processes, after a fit of force constants to given forces (12 atoms, 594 three-phonon q-points): 6.8 min on 16 vCPUs (AMD EPYC).", "Together these used 6.6 vCPU-hours."]}}